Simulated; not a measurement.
{"formula": "BaCa2P2", "space_group": "P-3m1", "property": "Seebeck coefficient against doping and temperature", "of": {"carriers": "electrons"}, "method": {"name": "Boltzmann equation at a constant relaxation time, on r²SCAN's bands with spin–orbit coupling and without rVV10", "program": "The DFT code and BoltzTraP2 26.3.1", "known_error": "In our only tests with gaps over 1 eV in r²SCAN, on three oxides and TiCoSb, whose gaps reach 2.2 eV, it fell short of all 14 measured coefficients, typically by a third."}, "notes": ["BoltzTraP2 interpolated the bands from 185 k-points that symmetry leaves distinct, and misses further points near the edges by about 6 meV.", "Each mass is that of one parabolic band with as many electrons and the same conductivity or Seebeck coefficient.", "The values without an axis are for grains of all orientations side by side.", "While one sign of carrier conducts, the coefficient depends on how the relaxation time changes with energy, and not on its length. The second set of values has scattering in proportion to the density of states, which in doped crystals missed measurements by more, nearly always falling short, and sometimes had the wrong sign.", "The highest power factor is sought among the dopings of 10¹⁷ to 10²¹ per cm³ that give the coefficient the carriers' own sign, and leave the Fermi level within 0.5 eV of the gap.", "Doping only moves the Fermi level in the static crystal's bands, which is crude at 10²¹ per cm³. Phonon drag and polarons are left out, and whether the crystal can be so doped or so heated isn't calculated.", "The remaining notes are on the crystal's structure and ground state.", "The gap in r²SCAN+rVV10 is typically 20 to 30% too narrow, by our tests."], "values": {"net_doping_per_cm3": [1e+18, 1e+19, 1e+20, 1e+21], "seebeck_coefficient_microvolt_per_K": {"300 K": [-535, -338, -156, -43], "600 K": [-626, -428, -236, -82], "900 K": [-679, -481, -286, -113]}, "seebeck_coefficient_with_scattering_by_density_of_states_microvolt_per_K": {"300 K": [-484, -289, -116, -21], "600 K": [-574, -377, -187, -45], "900 K": [-625, -427, -233, -68]}, "seebeck_coefficient_by_axis_microvolt_per_K": {"a": {"300 K": [-535, -338, -155, -42], "600 K": [-625, -428, -235, -82], "900 K": [-678, -480, -285, -114]}, "c": {"300 K": [-536, -340, -157, -44], "600 K": [-628, -430, -237, -83], "900 K": [-680, -482, -286, -112]}}, "conductivity_over_relaxation_time_1e18_per_ohm_m_s": {"300 K": [0.045, 0.44, 4.4, 38], "600 K": [0.042, 0.42, 4.2, 37], "900 K": [0.04, 0.4, 3.9, 35]}, "conductivity_over_relaxation_time_by_axis_1e18_per_ohm_m_s": {"a": {"300 K": [0.05, 0.49, 4.8, 42], "600 K": [0.047, 0.47, 4.6, 41], "900 K": [0.044, 0.44, 4.3, 39]}, "c": {"300 K": [0.034, 0.34, 3.4, 30], "600 K": [0.033, 0.33, 3.3, 29], "900 K": [0.031, 0.31, 3.1, 28]}}, "fermi_level_above_the_conduction_band_bottom_eV": {"300 K": [-0.1, -0.03, 0.04, 0.24], "600 K": [-0.25, -0.13, 0.0, 0.23], "900 K": [-0.42, -0.24, -0.05, 0.21]}, "conductivity_mass_in_electron_masses": {"300 K": [0.63, 0.63, 0.65, 0.74], "600 K": [0.67, 0.67, 0.68, 0.76], "900 K": [0.71, 0.71, 0.72, 0.8]}, "seebeck_mass_in_electron_masses": {"300 K": [1.4, 1.4, 1.4, 1.4], "600 K": [1.4, 1.4, 1.4, 1.4], "900 K": [1.4, 1.4, 1.4, 1.4]}, "highest_power_factor_over_relaxation_time_1e10_W_per_m_K2_s": {"300 K": 11, "600 K": 29, "900 K": 48}, "doping_at_that_power_factor_per_cm3": {"300 K": 1e+20, "600 K": 4e+20, "900 K": 6e+20}, "seebeck_coefficient_at_that_power_factor_microvolt_per_K": {"300 K": -138, "600 K": -139, "900 K": -152}, "gap_of_these_bands_eV": 1.8}, "structure": {"cell": {"a": 4.752, "c": 7.807}, "sites": [["Ba", "1a", 0, 0, 0], ["Ca", "2d", "1/3", "2/3", 0.3622], ["P", "2d", "1/3", "2/3", 0.7418]], "relaxed_in": "r²SCAN+rVV10", "starting_structure": "a calculated one, made by putting other elements into a structure from the Materials Project or the Crystallography Open Database and relaxing it with the learned potential PET-OMat"}, "ground_state": {"method": "r²SCAN+rVV10", "program": "dft", "energy_above_hull_meV_per_atom": 0, "magnetic_order": "none"}, "notes_on_the_results": {"notes": ["The bands have a gap of 1.80 eV, against a gap of 1.80 eV without spin–orbit coupling.", "Within 0.3 eV of their bottom, the conduction bands have minima at M (3 valleys). Valleys with a barrier of under 15 meV between them count as one."]}, "run_times": {"this_property": ["r²SCAN single point, 2 runs (5 atoms): 7 s (75 k-points) and 10 s (288 k-points) on 4 vCPUs (AMD EPYC).", "r²SCAN single point with band energies, 2 runs (5 atoms, 75 k-points): 8 s (bands at 41 k-points) and 9 s (bands at 68 k-points) on 4 vCPUs (AMD EPYC).", "r²SCAN+SOC single point with band energies (5 atoms, 75 k-points, bands at 38 k-points): 20 s on 4 vCPUs (Intel Xeon).", "r²SCAN+SOC single point with band energies, 2 runs (5 atoms, 75 k-points): 6 s (bands at 54 k-points) and 9 s (bands at 125 k-points) on 16 vCPUs (AMD EPYC).", "BoltzTraP2, band interpolation and Boltzmann transport (5 atoms, 8 bands, 185 irreducible k-points): 6 s on 4 vCPUs (AMD EPYC).", "BoltzTraP2, band interpolation and search for valleys (5 atoms, 8 bands, 185 irreducible k-points): 4 s on 4 vCPUs (AMD EPYC).", "Together these used 8.3 vCPU-minutes."]}}